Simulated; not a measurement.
{"formula": "CaGaGe", "space_group": "Imm2", "property": "Bader charges", "method": {"name": "r²SCAN, with Bader's analysis of the density", "program": "our DFT code", "known_error": "In our tests on over 100 crystals, our DFT code's and VASP's mean charges of an element differed by 0.01 e in the median, and by about 0.3 e at most, in perchlorates, where our DFT code's match a calculation with all the electrons."}, "notes": ["A Bader charge is not an oxidation state: in a salt it's usually smaller, and in an alloy it also counts how the atoms share the space.", "Our own script averages the atoms' charges, and gives any maximum of the density on a bond between two like atoms of a non-metal or metalloid to those atoms.", "Electrons between the atoms, as in an electride, count as an atom's unless the density has a maximum there."], "values": {"mean_charges_e": {"Ca": 1.37, "Ga": -0.27, "Ge": -1.1}, "mean_basin_volumes_Å3": {"Ca": 14.8, "Ga": 22.2, "Ge": 29.5}}, "structure": {"cell": {"a": 4.189, "b": 8.726, "c": 7.287}, "sites": [["Ca", "2a", 0, 0, 0], ["Ca", "2b", 0, 0.5, 0.0293], ["Ga", "4d", 0, 0.2033, 0.3421], ["Ge", "4d", 0, 0.2435, 0.6764]], "relaxed_in": "r²SCAN", "starting_structure": "a calculated one from the Alexandria database"}, "ground_state": {"method": "r²SCAN", "program": "our DFT code", "energy_above_hull_meV_per_atom": 43, "magnetic_order": "none"}, "notes_on_the_results": {"notes": ["The remaining notes are on the crystal's structure and ground state.", "The crystal lies 43 meV per atom above another structure of this formula, a measured one (COD 1539877) in space group P6_3/mmc."]}, "run_times": {"this_property": ["Our DFT code, r²SCAN single point with Bader charges (6 atoms, 720 k-points): 34 s on 4 vCPUs (Intel Xeon)."]}}